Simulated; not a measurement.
{"film": "Ir", "face": "Ir(111)", "precursor": "Ir(C2H4)2Cp", "co_reactants": ["NH3", "H2"], "abbreviations": {"CpH": "cyclopentadiene, C5H6", "Cp": "cyclopentadienyl, C5H5"}, "about": "A calculated cycle of thermal atomic layer deposition (ALD), in growth on one face of the film itself, so it says nothing of nucleation on another material. Its values are calculated, and use a measurement only where they say so. The precursor and the process may never have been tried, and volatility wasn't calculated. * marks an adsorbed species, (g) a gas and (s) a solid. Formulas show which atoms are joined, and no multiple bonds.", "caveat": "In rev-vdW-DF2's tests of this slab with Cl, CO and an adatom, a finer k-mesh than the energies' moved an energy of adsorption by up to 0.02 eV (1.0%), a wider cell (where the site was the same) by 0.05 eV (2.3%), and more held layers by 0.06 eV (2.9%), where the percentages are of those energies' mean size.", "series": ["Thermal ALD on Ir(111) with NH3 and then H2, in which the metal's precursor changes", "Thermal ALD on Ir(111) from Ir(C2H4)2Cp, in which the co-reactant changes", "Thermal ALD from Ir(C2H4)2Cp and NH3 and then H2, in which the film or its face changes"], "conditions": "Ir(C2H4)2Cp at 10 Pa for 2 s, then NH3 at 100 Pa for 10 s, then H2 at 100 Pa for 10 s, each followed by 5 s in vacuum.", "method": {"slab": "The slab was cut from the crystal at rev-vdW-DF2's lattice (a = 3.859 Å), and is 11.1 Å thick, with its lowest 67% of atoms held.", "dft": "Plane-wave PAW DFT in our DFT code. Each adsorbed fragment and each step was calculated alone on a slab about 11 to 14 Å wide. Learned potentials proposed poses and paths, and rev-vdW-DF2 gave the structures and the adsorbates' harmonic vibrations. r²SCAN+rVV10, optB88-vdW and RPBE are single points on those. optB88-vdW is close kin to rev-vdW-DF2, so their agreement shows little. RPBE has no dispersion, and can leave a molecule unbound on those structures, which acts as a false barrier to its landing, so its kinetics means little for bulky precursors.", "network": "The steps were listed by rule: the loss of each ligand, the scissions of small fragments, chosen transfers of H and of ligands, and the ways to volatile products. A step outside that list may be faster. A metal complex or silane that any of our cycles doses is taken only in the pose in which it lands, even where a step makes it on the face. Some have a form that is lower by 0.2 to about 2 eV, so such a step can be far too slow. A larger ligand breaks down only by the one or two routes that a rough search with the learned potential PET-MAD found easiest, and takes H in one order. That choice matters: for one Ru precursor, adding other cycles' carbon fragments cut the growth 7 to 600 times, and the precursor's own deposition thousands of times.", "rates": "Harmonic transition-state theory, on the adsorbates' own modes less a saddle's lowest, with those under 50 cm⁻¹ raised to that, and ideal gases with their full entropy. There's no tunnelling, and equivalent paths count once. Diffusion and a molecule's landing in its adsorbed state are assumed to have no barrier. An atom joins or leaves a solid, with no barrier, as a bare adatom. On a flat face a lone one usually lies well above the solid, so the last ligand may leave more easily at a real step or island. A metal atom can also do so with one of the face's O, as at a kink, and in a further run with one halogen. Either can give etching, which may or may not be real. Where DFT's layers of a compound film's own elements, or of Al or Zn, gather into islands, atoms also pass straight between those and the solids, which can speed etching as well as growth, though a step's values are a lone adatom's. Other atoms first have to leave theirs.", "simulation": "Our own mean-field rate equations, with 15 sites a nm² and nothing fitted to measurements, ran from the clean face for up to 100 cycles. Residues can go on building up for thousands, so even a growth that isn't marked as still changing may later fall, or stop. By-products never return, one with a metal, Si or B but no C or H leaves no faster than its vapour pressure in that functional allows (where it isn't also a reactant, and the calculated solids and 100 Pa of O2 can make it up; RPBE's is often many powers of ten above the others', and can give false etching), and the face keeps its structure. In a cycle, residues stay on top and block the face, and a solid that their chemical potentials favour is only noted. The precursor was also run by itself, on the steps that all its cycles on this face share, and once more with its metal's carbides, nitrides, oxides and phosphides free to grow and one atomic layer of the film within reach. Any carbon of its own can also become graphite, with no barrier, in a third such run, and in no other. In those three its own O, and its N except on a nitride, are crowded as its other fragments are. No other solid has a surface of its own, so the model can miss the growth of an oxide that ends a real window. The cycles ended sooner only where they repeated exactly, or were very slow to integrate. Any others are marked as still changing if their deposit varied by over 5% plus 0.005 atoms a nm² in the last 30, unless they swing. A swing's mean can depend on the time steps. Bare foreign adatoms that are under 1e-20 a site name no solid, unless the face also holds islands of them, or bare carbon chains.", "crowding": "A fragment's binding weakens as in DFT's layers of it, or of one with the same two or more atoms other than H, and steeply beyond the densest, which a small cell can make too sharp for a large ligand. Any other, and NH3, is raised by the layer's spreading pressure times its van der Waals footprint, and if it's volatile by at most its binding. Any attraction in DFT's layers is left out, unless single atoms gather into islands. A gas with a calculated vapour pressure counts as volatile above 1e-4 Pa, a sharp switch that can itself start or stop the growth. Only this cycle's own layers lend their curves, so another cycle on this face may crowd the same fragment differently. A molecule that may lie on top of the layer takes almost no room, so one that evaporates slowly can pile up past a layer. A metal complex's saddle is raised as its reactants are, and any other by the mean of its two sides. There are no hydrogen bonds between unlike species, so NH3 and H2O are hindered too much. In 5678 of our rev-vdW-DF2 calculations of a fragment or a saddle in a layer of another, made after this rule was chosen, the mean rise was 0.52 eV, and 0.80 eV by this rule, whose mean error was 0.50 eV (77% of the rises' mean size). 40% of those layers were of O, CO, Cl or F, and 75% on pure metals. A full layer can jam, since a step's products need their whole size in it, which can give a false lack of growth. Growth can be very sensitive to those sizes: making one residue 7% smaller cut one cycle's a hundredfold, and giving fragments that differ only in H their own sizes, in place of one, moved some onsets by over 200 K, in several functionals alike. The model also assumes that H crowds only H, that bare metal atoms crowd only each other, that a co-reactant's own O, N, halogen, Si, B, Al or Zn species crowd only each other (but for O beside a halide or oxide precursor), and that all the rest crowd each other. In DFT's layers those groups do crowd each other. The assumption stands in for a real layer's defects and for reactions on top of it, so the groups' amounts can add up to more than a real face holds. One further run has a single group. Where a layer was calculated in two cells, and its lone fragment binds more strongly in the wider one than in the narrower, that gain is left out, as is any smaller repulsion."}, "checks_against_measurements": ["This model missed our pass mark against published processes (70% of each outcome right, and temperatures within 50 K, better than guessing their median and 75% in order). So did an earlier version, whose cases guided its changes. It ran at its own doses, on flat faces, and is fitted to no case, but wasn't built blind to any. Growth counted, self-limited or not, at any temperature that the paper tried, unless one foreign solid stayed favoured. The figures are rev-vdW-DF2's. Its new cases are too few for a pass. Of 6 processes that grew the metal, it grew it in 3, but all of those are just old cases with one more dose. In 6 that grew an oxide or a nitride, it grew no metal, but nothing else either. For 7 precursors, its temperatures of decomposition were a mean 219 K from the published ones (42% of the absolute temperature; +162 K with its sign), or 120 K (23%; +40 K) if their carbon can become graphite, against 85 K for guessing their median. Many of the published ones are only upper bounds, and one is disputed. On the old cases, which are no test of the changes, it grew the metal in 19 of the 24 that did (RPBE in 4, and rev-vdW-DF2 in 2 if every adsorbate crowds every other), and wrongly in 3 of the 11 that didn't. It was off by 78 K (16%; +58 K) in 18 lowest reported temperatures of growth, against 47 K for guessing, and by 267 K (50%; +255 K) in 8 of decomposition, or 126 K (24%; +37 K) with graphite, against 86 K. Temperatures outside 50 to 650 °C count as those ends, and without graphite 9 of the 15 precursors didn't decompose below 650 °C. Most of the processes that grew the metal burn the ligands of Ru, Rh or Ir, and none confirms the model's growth from a chloride, or of a silicide or an aluminide.", "Against the tabulated enthalpies of 26 whole reactions of 12 precursors (halides, carbonyls and RuO₄), for each molecule of precursor, the mean absolute error was 1.57 eV (47% of the mean size) in rev-vdW-DF2, 1.59 (47%) in r²SCAN+rVV10, 1.94 (57%) in optB88-vdW and 1.76 (52%) in RPBE. Every one was too far uphill in every method, so the methods' spread doesn't show this error. VASP repeated three of them in all but RPBE, and was a further 0.05 to 0.36 eV uphill (2% to 13% of the error). In rev-vdW-DF2, 93 differences between them of over 0.3 eV (5.1 on average) were 15% off, and 95% had the right sign. So rev-vdW-DF2 missed our pass mark (0.5 eV and 15%). For 3 that burn two precursors' ligands, the mean absolute error was 5.53 eV (8.9% of the mean size) in rev-vdW-DF2, 4.46 (7.1%) in r²SCAN+rVV10, 5.67 (9.1%) in optB88-vdW and 4.88 (7.8%) in RPBE. So rev-vdW-DF2 missed our pass mark (the same).", "Against 15 barriers of small molecules on Ru, Rh, Ir and NiAl, derived from measurements (three are those of functionals that match molecular beams, one of them RPBE), the mean absolute error was 0.41 eV (46% of the mean size) in rev-vdW-DF2, 0.50 (55%) in r²SCAN+rVV10, 0.35 (39%) in optB88-vdW and 0.16 (18%) in RPBE. On average rev-vdW-DF2 put the 7 from the gas 0.56 eV (77%) too low, the 5 splittings on the surface 0.29 eV (31%) too low and the 3 recombinations 0.28 eV (22%) too high. In rev-vdW-DF2, 29 differences between them of over 0.2 eV (0.87 on average) were 58% off, and 86% had the right sign. So rev-vdW-DF2 missed our pass mark (0.2 eV and 25%, with differences under 50% off and 85% right in sign). RPBE met it. Trends between faces are barely tested. No measured case had a halogen, a precursor or a large ligand, or was on Mo or a silicide.", "Against 9 binding energies of H, O and small molecules on Ru, Rh and Ir, derived from measurements, the mean absolute error was 0.33 eV (29% of the mean size) in rev-vdW-DF2, 0.49 (43%) in r²SCAN+rVV10, 0.33 (29%) in optB88-vdW and 0.29 (25%) in RPBE. In rev-vdW-DF2, all of them were too strong. RPBE's error is mostly that of NH₃ and two alkanes, which it binds too weakly or not at all. In rev-vdW-DF2, 7 differences between them of over 0.2 eV (0.61 on average) were 25% off, and 100% had the right sign. So rev-vdW-DF2 missed our pass mark (0.2 eV and 25%, with differences under 50% off and 85% right in sign). Trends between faces are barely tested. No measured case had a halogen, a precursor or a large ligand, or was on Mo or a compound."], "this_network": {"fragments": 63, "steps": {"with a saddle": 84, "with no saddle on their lowest proposed path": 1, "with an estimated top": 4}, "layers": 14}, "how_steps_are_given": "Each functional's list is the reaction energy and the barrier (electronic, in eV), and log10 of the rate constant per second at 200, 300 and 400 °C. All are for the bare face, and count from reactants that lie apart, so crowding changes them. A rate is the constant times each reactant's coverage, and a landing's is for one site at its dose's pressure. The bonds and the prefactor are rev-vdW-DF2's, and the prefactor goes with the electronic barrier at 300 °C. The lists of fastest steps rank only scissions, chosen transfers and desorption, and not additions or most other reverse steps, which may be faster.", "cycle": {"simulation": "rev-vdW-DF2's at 400 °C", "outcome": "self-limited growth", "its last cycle's balance for each Ir atom, to two figures, without traces but with side reactions, which an endless supply of gas can make huge": "Ir(C2H4)2Cp(g) + 18 NH3(g) → Ir(s) + 0.25 C2H4(g) + 8.5 HCN(g) + 28 H2(g) + 4.6 N2(g)", "route": "One closed route along that cycle's net flows, for one unit of Ir. Others run beside it, so its net reaction needn't be the balance. On balance this route takes up no H2.", "net": {"reaction": "Ir(C2H4)2Cp(g) + 9 NH3(g) → Ir(s) + 9 HCN(g) + 31/2 H2(g)", "electronic energy, and free energy at 200, 300 and 400 °C with each gas at 1 bar, in eV": {"rev-vdW-DF2": [18.1, 5.43, 3.52, 1.57], "r²SCAN+rVV10": [20.33, 7.66, 5.75, 3.79], "optB88-vdW": [17.12, 4.45, 2.54, 0.58], "RPBE": [17.12, 4.45, 2.53, 0.58]}, "agreement": "The functionals agree on the sign at 300 °C, where they differ by up to 3.22 eV, or 90% of its mean size.", "by_other_methods": {"about": "Enthalpy at 298 K, partly from measurement. The gases and the solid's free atoms are in each method, in Gaussians, with rev-vdW-DF2's vibrations. The atoms condense by their elements' measured enthalpies of sublimation (CRC Handbook, 2000), and a compound forms from its elements in rev-vdW-DF2. It has no spin–orbit coupling, whose lowering of a heavy atom would put deposition further downhill. No rate or simulation uses it. Against the tabulated enthalpies of 12 reductions of gaseous halides and oxides by H₂, the mean absolute error was 0.46 eV (20% of the mean size) in ωB97M-V, 0.55 (23%) in ωB97M(2) and 0.35 (15%) in CCSD(T). So ωB97M-V missed our pass mark (0.5 eV and 15%). On the 26 reactions by which the slabs' methods were checked, the mean absolute error was 0.72 eV (21% of the mean size) in ωB97M-V, 0.85 (25%) in ωB97M(2) and 0.32 (9.4%) in CCSD(T). On the 3 that burn ligands, the mean absolute error was 1.68 eV (2.7% of the mean size) in ωB97M-V, 1.68 (2.7%) in ωB97M(2) and 0.32 (2.1%) in CCSD(T) (on the 1 that gave a value). No scored case had Rh or Ir.", "enthalpy_at_25_°C_eV": {"CCSD(T)": 14.35, "ωB97M-V": 15.43, "ωB97M(2)": 15.38}}}, "doses": [{"dose": "Ir(C2H4)2Cp", "sum": "Ir(C2H4)2Cp(g) → Ir(s) + 9/4 CCHCHC* + 17/4 H2(g)", "steps": [{"step": "Ir(C2H4)2Cp(g) → Ir(C2H4)2(Cp)*", "rev-vdW-DF2": [-1.07, 0.0, 3.7, 3.6, 3.6], "r²SCAN+rVV10": [-1.4, 0.0, 3.7, 3.6, 3.6], "optB88-vdW": [-1.12, 0.0, 3.7, 3.6, 3.6], "RPBE": [0.33, 0.33, -5.7, -5.0, -4.4]}, {"step": "Ir(C2H4)2(Cp)* → Ir(cyclo[CCHCHCHCH])(C2H4)2* + H*", "note": "Its lowest proposed path had no saddle. Any further barrier is the height of a pose on that path over the lowest one.", "rev-vdW-DF2": [-2.71, 0.16, 11.9, 12.1, 12.3], "r²SCAN+rVV10": [-3.01, 0.17, 11.8, 12.1, 12.2], "optB88-vdW": [-2.52, 0.18, 11.7, 12.0, 12.1], "RPBE": [-1.62, 0.3, 10.5, 11.0, 11.3], "log10_prefactor": 13.6}, {"step": "Ir(cyclo[CCHCHCHCH])(C2H4)2* → Ir(C2H4)2* + cyclo[CCHCHCHCH]*", "rev-vdW-DF2": [0.58, 0.83, 5.3, 6.8, 7.8], "r²SCAN+rVV10": [0.5, 0.88, 4.7, 6.3, 7.4], "optB88-vdW": [0.6, 0.73, 6.3, 7.6, 8.5], "RPBE": [0.51, 0.69, 6.7, 8.0, 8.9], "bonds_at_the_saddle": "Ir–C 3.17 Å", "log10_prefactor": 14.0}, {"step": "Ir(C2H4)2* → Ir(C2H4)* + C2H4*", "rev-vdW-DF2": [-0.24, 0.26, 10.0, 10.4, 10.7], "r²SCAN+rVV10": [-0.21, 0.28, 9.7, 10.2, 10.5], "optB88-vdW": [-0.24, 0.27, 9.8, 10.3, 10.6], "RPBE": [-0.31, 0.32, 9.4, 9.9, 10.2], "bonds_at_the_saddle": "Ir–C 2.86 Å", "log10_prefactor": 12.7}, {"step": "cyclo[CCHCHCHCH]* → CHCHCHCHC*", "rev-vdW-DF2": [-0.77, 0.88, 4.1, 5.6, 6.8], "r²SCAN+rVV10": [-0.87, 0.86, 4.3, 5.9, 7.0], "optB88-vdW": [-0.73, 0.92, 3.6, 5.3, 6.5], "RPBE": [-0.75, 0.9, 3.9, 5.5, 6.7], "bonds_at_the_saddle": "C–C 2.00 Å", "log10_prefactor": 13.4}, {"step": "CHCHCHCHC* → CCHCHCHC* + H*", "rev-vdW-DF2": [-0.17, 0.52, 9.1, 9.9, 10.5], "r²SCAN+rVV10": [-0.21, 0.49, 9.4, 10.2, 10.7], "optB88-vdW": [-0.2, 0.55, 8.8, 9.7, 10.3], "RPBE": [-0.25, 0.49, 9.4, 10.1, 10.7], "bonds_at_the_saddle": "C–H 1.32 Å", "log10_prefactor": 14.4}, {"step": "CCHCHCHC* → CHCHCHC* + C*", "rev-vdW-DF2": [0.59, 1.66, -4.9, -1.9, 0.2], "r²SCAN+rVV10": [0.45, 1.64, -4.8, -1.8, 0.3], "optB88-vdW": [0.71, 1.67, -5.1, -2.1, 0.1], "RPBE": [0.73, 1.72, -5.6, -2.5, -0.3], "bonds_at_the_saddle": "C–C 2.58 Å", "log10_prefactor": 12.6}, {"step": "CHCHCHC* → CCHCHC* + H*", "rev-vdW-DF2": [-0.28, 0.32, 11.0, 11.4, 11.7], "r²SCAN+rVV10": [-0.36, 0.27, 11.6, 11.9, 12.1], "optB88-vdW": [-0.21, 0.43, 9.9, 10.5, 11.0], "RPBE": [-0.22, 0.39, 10.3, 10.8, 11.2], "bonds_at_the_saddle": "C–H 1.46 Å", "log10_prefactor": 14.3}, {"step": "Ir(C2H4)* → Ir* + C2H4*", "rev-vdW-DF2": [0.68, 1.09, 0.6, 2.5, 3.9], "r²SCAN+rVV10": [0.74, 1.11, 0.4, 2.4, 3.8], "optB88-vdW": [0.67, 1.12, 0.3, 2.3, 3.7], "RPBE": [1.04, 1.48, -3.6, -0.9, 1.0], "bonds_at_the_saddle": "Ir–C 2.36 Å", "log10_prefactor": 12.1}, {"step": "C2H4* → CH2CH* + H*", "times": "2", "rev-vdW-DF2": [-0.17, 0.28, 10.9, 11.2, 11.4], "r²SCAN+rVV10": [-0.25, 0.2, 11.7, 11.8, 12.0], "optB88-vdW": [-0.08, 0.4, 9.6, 10.1, 10.5], "RPBE": [-0.06, 0.39, 9.7, 10.2, 10.6], "bonds_at_the_saddle": "C–H 1.48 Å", "log10_prefactor": 13.6}, {"step": "CH2CH* → C2H2* + H*", "times": "3/4", "rev-vdW-DF2": [-0.35, 0.32, 10.6, 11.1, 11.4], "r²SCAN+rVV10": [-0.48, 0.21, 11.8, 12.0, 12.2], "optB88-vdW": [-0.29, 0.42, 9.5, 10.2, 10.6], "RPBE": [-0.29, 0.38, 10.0, 10.5, 10.9], "bonds_at_the_saddle": "C–H 1.37 Å", "log10_prefactor": 13.8}, {"step": "CH2CH* → CH2C* + H*", "times": "5/4", "rev-vdW-DF2": [-0.45, 0.17, 12.1, 12.3, 12.5], "r²SCAN+rVV10": [-0.6, 0.04, 13.0, 13.1, 13.1], "optB88-vdW": [-0.39, 0.26, 11.2, 11.6, 11.8], "RPBE": [-0.42, 0.19, 11.9, 12.1, 12.3], "bonds_at_the_saddle": "C–H 1.39 Å", "log10_prefactor": 13.8}, {"step": "C2H2* → 2 CH*", "times": "3/4", "rev-vdW-DF2": [-0.63, 0.63, 6.7, 7.7, 8.5], "r²SCAN+rVV10": [-0.71, 0.61, 6.9, 7.9, 8.7], "optB88-vdW": [-0.56, 0.67, 6.2, 7.4, 8.2], "RPBE": [-0.58, 0.66, 6.4, 7.5, 8.3], "bonds_at_the_saddle": "C–C 2.33 Å", "log10_prefactor": 13.3}, {"step": "CH2C* → CHC* + H*", "times": "5/4", "rev-vdW-DF2": [0.66, 1.44, -0.1, 2.3, 4.0], "r²SCAN+rVV10": [0.58, 1.46, -0.4, 2.0, 3.8], "optB88-vdW": [0.72, 1.5, -0.8, 1.7, 3.5], "RPBE": [0.75, 1.55, -1.3, 1.3, 3.1], "bonds_at_the_saddle": "C–H 1.60 Å", "log10_prefactor": 14.9}, {"step": "CHC* + CH* → CHCHC*", "times": "5/4", "rev-vdW-DF2": [0.0, 1.27, -0.5, 1.8, 3.4], "r²SCAN+rVV10": [0.08, 1.4, -1.9, 0.7, 2.5], "optB88-vdW": [-0.05, 1.25, -0.3, 2.0, 3.6], "RPBE": [-0.01, 1.27, -0.6, 1.8, 3.4], "bonds_at_the_saddle": "C–C 2.00 Å", "log10_prefactor": 13.0}, {"step": "CH* → C* + H*", "times": "1/4", "rev-vdW-DF2": [0.47, 1.1, 2.6, 4.5, 5.8], "r²SCAN+rVV10": [0.37, 1.05, 3.2, 4.9, 6.2], "optB88-vdW": [0.5, 1.17, 1.9, 3.9, 5.3], "RPBE": [0.54, 1.17, 1.9, 3.9, 5.3], "bonds_at_the_saddle": "C–H 1.53 Å", "log10_prefactor": 14.2}, {"step": "CHCHC* + C* → CCHCHC*", "times": "5/4", "rev-vdW-DF2": [-0.53, 1.12, 1.2, 3.2, 4.7], "r²SCAN+rVV10": [-0.42, 1.27, -0.4, 1.9, 3.6], "optB88-vdW": [-0.54, 1.12, 1.2, 3.3, 4.7], "RPBE": [-0.57, 1.12, 1.2, 3.3, 4.7], "bonds_at_the_saddle": "C–C 2.13 Å", "log10_prefactor": 13.1}, {"step": "2 H* → H2*", "times": "17/4", "rev-vdW-DF2": [0.96, 1.01, 4.0, 6.0, 7.3], "r²SCAN+rVV10": [1.18, 1.19, 2.2, 4.4, 6.0], "optB88-vdW": [0.88, 0.95, 4.7, 6.5, 7.8], "RPBE": [0.77, 0.93, 4.9, 6.7, 7.9], "bonds_at_the_saddle": "H–H 0.76 Å", "log10_prefactor": 14.9}, {"step": "H2* → H2(g)", "times": "17/4", "rev-vdW-DF2": [0.05, 0.05, 11.1, 11.0, 11.0], "r²SCAN+rVV10": [0.06, 0.06, 11.0, 10.9, 10.9], "optB88-vdW": [0.06, 0.06, 11.0, 10.9, 10.9], "RPBE": [-0.02, 0.0, 11.8, 11.6, 11.5], "log10_prefactor": 11.4}, {"step": "Ir* → Ir(s)", "reaction_energy_eV": {"rev-vdW-DF2": -1.83, "r²SCAN+rVV10": -1.93, "optB88-vdW": -1.73, "RPBE": -1.72}}]}, {"dose": "NH3", "sum": "9/4 CCHCHC* + 9 NH3(g) → 9 HCN(g) + 45/4 H2(g)", "steps": [{"step": "CCHCHC* → CHCHC* + C*", "times": "9/4", "rev-vdW-DF2": [0.53, 1.65, -3.9, -0.9, 1.2], "r²SCAN+rVV10": [0.42, 1.69, -4.3, -1.3, 0.9], "optB88-vdW": [0.54, 1.65, -4.0, -0.9, 1.2], "RPBE": [0.57, 1.69, -4.3, -1.2, 0.9], "bonds_at_the_saddle": "C–C 2.13 Å", "log10_prefactor": 13.6}, {"step": "CHCHC* → CHC* + CH*", "times": "9/4", "rev-vdW-DF2": [0.0, 1.27, 0.6, 2.9, 4.5], "r²SCAN+rVV10": [-0.08, 1.32, 0.2, 2.5, 4.1], "optB88-vdW": [0.05, 1.3, 0.4, 2.7, 4.3], "RPBE": [0.01, 1.29, 0.5, 2.8, 4.4], "bonds_at_the_saddle": "C–C 2.00 Å", "log10_prefactor": 14.1}, {"step": "NH3(g) → NH3*", "times": "9", "rev-vdW-DF2": [-1.3, 0.0, 5.3, 5.2, 5.2], "r²SCAN+rVV10": [-1.48, 0.0, 5.3, 5.2, 5.2], "optB88-vdW": [-1.28, 0.0, 5.3, 5.2, 5.2], "RPBE": [-0.74, 0.0, 5.3, 5.2, 5.2]}, {"step": "CHC* → CH* + C*", "times": "9/4", "rev-vdW-DF2": [-0.72, 0.72, 5.1, 6.4, 7.3], "r²SCAN+rVV10": [-0.79, 0.73, 5.1, 6.4, 7.3], "optB88-vdW": [-0.68, 0.74, 5.0, 6.3, 7.2], "RPBE": [-0.65, 0.76, 4.8, 6.1, 7.1], "bonds_at_the_saddle": "C–C 2.29 Å", "log10_prefactor": 12.8}, {"step": "NH3* → NH2* + H*", "times": "9", "rev-vdW-DF2": [0.3, 1.32, 0.7, 2.7, 4.2], "r²SCAN+rVV10": [0.25, 1.41, -0.3, 2.0, 3.6], "optB88-vdW": [0.33, 1.33, 0.5, 2.6, 4.1], "RPBE": [0.44, 1.38, 0.0, 2.2, 3.8], "bonds_at_the_saddle": "N–H 1.66 Å", "log10_prefactor": 14.3}, {"step": "NH2* → NH* + H*", "times": "9", "rev-vdW-DF2": [-0.21, 1.04, 3.8, 5.5, 6.6], "r²SCAN+rVV10": [-0.25, 1.05, 3.7, 5.4, 6.6], "optB88-vdW": [-0.19, 1.1, 3.2, 5.0, 6.2], "RPBE": [-0.15, 1.13, 2.9, 4.7, 6.0], "bonds_at_the_saddle": "N–H 1.36 Å", "log10_prefactor": 14.6}, {"step": "CH* → C* + H*", "times": "9/2", "values": "as above"}, {"step": "NH* → H* + N*", "times": "9", "rev-vdW-DF2": [0.21, 1.19, 2.1, 4.1, 5.5], "r²SCAN+rVV10": [0.14, 1.21, 2.0, 4.0, 5.4], "optB88-vdW": [0.23, 1.24, 1.6, 3.7, 5.1], "RPBE": [0.23, 1.2, 2.1, 4.1, 5.5], "bonds_at_the_saddle": "N–H 1.41 Å", "log10_prefactor": 14.6}, {"step": "C* + N* → CN*", "times": "9", "rev-vdW-DF2": [0.52, 2.03, -7.8, -4.0, -1.4], "r²SCAN+rVV10": [0.6, 2.18, -9.3, -5.3, -2.5], "optB88-vdW": [0.37, 2.03, -7.7, -4.0, -1.4], "RPBE": [0.28, 1.96, -7.0, -3.4, -0.8], "bonds_at_the_saddle": "C–N 1.79 Å", "log10_prefactor": 13.8}, {"step": "CN* + H* → HCN*", "times": "9", "rev-vdW-DF2": [-0.1, 0.95, 2.7, 4.4, 5.6], "r²SCAN+rVV10": [0.01, 1.07, 1.4, 3.3, 4.7], "optB88-vdW": [-0.05, 1.04, 1.8, 3.6, 4.9], "RPBE": [-0.02, 1.02, 2.0, 3.8, 5.1], "bonds_at_the_saddle": "C–H 1.32 Å", "log10_prefactor": 12.8}, {"step": "HCN* → HCN(g)", "times": "9", "rev-vdW-DF2": [1.42, 1.42, 2.4, 5.0, 6.7], "r²SCAN+rVV10": [1.67, 1.67, -0.2, 2.8, 4.9], "optB88-vdW": [1.27, 1.27, 3.9, 6.2, 7.8], "RPBE": [0.67, 0.67, 10.3, 11.5, 12.3], "log10_prefactor": 17.4}, {"step": "2 H* → H2*", "times": "45/4", "values": "as above"}, {"step": "H2* → H2(g)", "times": "45/4", "values": "as above"}]}]}, "competing_reactions": {"fastest_steps_of_each_reactant_and_ligand": {"Ir(C2H4)2(Cp)*": [{"step": "Ir(C2H4)2(Cp)* → Ir(cyclo[CCHCHCHCH])(C2H4)2* + H*", "values": "as above"}, {"step": "Ir(C2H4)2(Cp)* → Ir(C2H4)2Cp(g)", "rev-vdW-DF2": [1.07, 1.07, 7.5, 9.4, 10.7], "r²SCAN+rVV10": [1.4, 1.4, 4.0, 6.5, 8.2], "optB88-vdW": [1.12, 1.12, 6.9, 8.9, 10.3], "RPBE": [-0.33, 0.0, 13.0, 13.1, 13.1], "log10_prefactor": 18.8}, {"step": "Ir(C2H4)2(Cp)* → Ir(C2H4)2* + (Cp)*", "note": "Its top isn't a converged saddle, but is held where a learned potential's was.", "rev-vdW-DF2": [-2.73, 0.56, 8.2, 9.2, 9.9], "r²SCAN+rVV10": [-3.06, 0.61, 7.7, 8.8, 9.5], "optB88-vdW": [-2.58, 0.62, 7.6, 8.7, 9.5], "RPBE": [-1.78, 0.76, 6.1, 7.5, 8.4], "log10_prefactor": 14.1}], "NH3*": [{"step": "NH3* → NH3(g)", "rev-vdW-DF2": [1.3, 1.3, 2.8, 4.9, 6.5], "r²SCAN+rVV10": [1.48, 1.48, 0.9, 3.4, 5.2], "optB88-vdW": [1.28, 1.28, 3.1, 5.2, 6.7], "RPBE": [0.74, 0.74, 8.8, 9.9, 10.7], "log10_prefactor": 16.4}, {"step": "NH3* + NH* → 2 NH2*", "rev-vdW-DF2": [0.52, 1.02, 2.5, 4.2, 5.4], "r²SCAN+rVV10": [0.5, 1.08, 2.0, 3.7, 5.0], "optB88-vdW": [0.53, 1.02, 2.5, 4.2, 5.4], "RPBE": [0.59, 1.04, 2.4, 4.1, 5.3], "bonds_at_the_saddle": "N–H 1.23 Å, H–N 1.35 Å", "log10_prefactor": 13.2}, {"step": "NH3* + N* → NH2* + NH*", "rev-vdW-DF2": [0.1, 1.17, 1.1, 3.0, 4.4], "r²SCAN+rVV10": [0.11, 1.29, -0.1, 2.0, 3.5], "optB88-vdW": [0.1, 1.14, 1.4, 3.2, 4.6], "RPBE": [0.21, 1.19, 0.9, 2.8, 4.2], "bonds_at_the_saddle": "N–H 1.16 Å, N–H 1.60 Å", "log10_prefactor": 13.3}, {"step": "NH3* → NH2* + H*", "values": "as above"}], "H2*": [{"step": "H2* → H2(g)", "values": "as above"}, {"step": "H2* → 2 H*", "rev-vdW-DF2": [-0.96, 0.06, 10.7, 10.8, 10.9], "r²SCAN+rVV10": [-1.18, 0.0, 11.3, 11.3, 11.3], "optB88-vdW": [-0.88, 0.07, 10.6, 10.7, 10.8], "RPBE": [-0.77, 0.16, 9.6, 9.9, 10.1], "bonds_at_the_saddle": "H–H 0.76 Å", "log10_prefactor": 11.3}], "C2H4*": [{"step": "C2H4* → CH2CH* + H*", "values": "as above"}, {"step": "C2H4* → C2H4(g)", "rev-vdW-DF2": [1.39, 1.39, 2.7, 5.1, 6.8], "r²SCAN+rVV10": [1.6, 1.6, 0.4, 3.2, 5.2], "optB88-vdW": [1.35, 1.35, 3.1, 5.5, 7.1], "RPBE": [0.61, 0.61, 11.0, 12.0, 12.7], "log10_prefactor": 17.3}, {"step": "C2H4* → 2 CH2*", "rev-vdW-DF2": [0.34, 1.45, -1.7, 0.9, 2.8], "r²SCAN+rVV10": [0.27, 1.45, -1.7, 0.9, 2.8], "optB88-vdW": [0.41, 1.52, -2.4, 0.4, 2.3], "RPBE": [0.42, 1.54, -2.6, 0.2, 2.1], "bonds_at_the_saddle": "C–C 2.07 Å", "log10_prefactor": 13.7}], "(Cp)*": [{"step": "(Cp)* → cyclo[CCHCHCHCH]* + H*", "rev-vdW-DF2": [0.6, 1.15, 2.8, 4.7, 6.0], "r²SCAN+rVV10": [0.56, 1.15, 2.8, 4.7, 6.0], "optB88-vdW": [0.66, 1.21, 2.1, 4.1, 5.6], "RPBE": [0.68, 1.21, 2.2, 4.2, 5.6], "bonds_at_the_saddle": "C–H 1.57 Å", "log10_prefactor": 14.8}, {"step": "(Cp)* → CHCHCHCHCH*", "rev-vdW-DF2": [0.11, 1.13, 1.6, 3.7, 5.1], "r²SCAN+rVV10": [0.09, 1.17, 1.3, 3.4, 4.8], "optB88-vdW": [0.15, 1.19, 1.0, 3.2, 4.7], "RPBE": [0.19, 1.21, 0.9, 3.0, 4.5], "bonds_at_the_saddle": "C–C 2.02 Å", "log10_prefactor": 13.6}]}, "the_precursor_alone": {"about": "One dose and purge of the precursor on the clean face at 400 °C, in rev-vdW-DF2's simulation.", "gases_given_off_less_taken_up_per_nm2": {"H2(g)": 7.0, "Ir(C2H4)2Cp(g)": -1.9, "C2H4(g)": 0.46}, "left_on_each_nm2": {"CCHCHC*": 2.9, "CCHCHCHC*": 0.77, "C*": 0.15}, "one_of_its_routes": "Ir(C2H4)2Cp(g) → Ir(s) + CCHCHCHC* + 2 C2H4(g) + H2(g)", "steps": [{"step": "Ir(C2H4)2Cp(g) → Ir(C2H4)2(Cp)*", "values": "as above"}, {"step": "Ir(C2H4)2(Cp)* → Ir(cyclo[CCHCHCHCH])(C2H4)2* + H*", "values": "as above"}, {"step": "Ir(cyclo[CCHCHCHCH])(C2H4)2* → Ir(C2H4)2* + cyclo[CCHCHCHCH]*", "values": "as above"}, {"step": "Ir(C2H4)2* → Ir(C2H4)* + C2H4*", "values": "as above"}, {"step": "cyclo[CCHCHCHCH]* → CHCHCHCHC*", "values": "as above"}, {"step": "CHCHCHCHC* → CCHCHCHC* + H*", "values": "as above"}, {"step": "Ir(C2H4)* → Ir* + C2H4*", "values": "as above"}, {"step": "C2H4* → C2H4(g)", "times": "2", "values": "as above"}, {"step": "2 H* → H2*", "values": "as above"}, {"step": "H2* → H2(g)", "values": "as above"}, {"step": "Ir* → Ir(s)", "values": "as above"}]}, "by_thermodynamics": {"about": "Each reactant's most favourable overall reaction by itself or with the film, whatever its rate, among the calculated solids and this network's gases, by rev-vdW-DF2's free energy at 300 °C.", "Ir(C2H4)2Cp": {"reaction": "Ir(C2H4)2Cp(g) → Ir(s) + 23/4 C(s) + 13/4 CH4(g)", "electronic energy, and free energy at 200, 300 and 400 °C with each gas at 1 bar, in eV": {"rev-vdW-DF2": [-5.13, -6.44, -6.68, -6.92], "r²SCAN+rVV10": [-5.27, -6.58, -6.82, -7.06], "optB88-vdW": [-5.21, -6.52, -6.77, -7.0], "RPBE": [-4.32, -5.63, -5.88, -6.11]}, "agreement": "The functionals agree on the sign at 300 °C, where they differ by up to 0.94 eV, or 14% of its mean size."}, "NH3": {"reaction": "NH3(g) → 3/2 H2(g) + 1/2 N2(g)", "electronic energy, and free energy at 200, 300 and 400 °C with each gas at 1 bar, in eV": {"rev-vdW-DF2": [0.84, -0.01, -0.12, -0.24], "r²SCAN+rVV10": [0.99, 0.14, 0.03, -0.09], "optB88-vdW": [0.77, -0.08, -0.19, -0.31], "RPBE": [0.8, -0.05, -0.16, -0.28]}, "agreement": "The functionals disagree on the sign at 300 °C, where they differ by up to 0.22 eV, or 176% of its mean size."}, "H2": "none"}, "decomposition_in_the_gas": {"method": "Single points in Gaussian bases in our DFT code, on PBE0-D3(BJ) structures, for the single steps that a search with the learned potential OrbMol-v2 found likeliest. Saddles have transition-state theory's rates, and bonds that break without one a ceiling, from rejoining at every collision. The rates are for 10 Pa of the vapour in 100 Pa of N2, and are forward ones alone, so less is lost where the products rejoin. Surfaces, chains and routes of several steps aren't counted, and can be far faster. Against 5 measured rates of silanes' and aluminium alkyls' eliminations at high pressure, the rates were off by a mean factor of 18.1 in ωB97M-V, 19.8 in PBE0-D3(BJ) and 86.0 in r²SCAN-D4. As free-energy barriers, in ωB97M-V, 8 differences between them of over 0.2 eV (0.68 on average) were 29% off, and 100% had the right sign. So ωB97M-V missed our pass mark (tenfold, with differences under 50% off and 85% right in sign). No transition metal's rate was checked, nor the slowing at low pressure. These rates aren't in the simulation.", "Ir(C2H4)2Cp": {"fastest_at_400_°C": "Ir(C2H4)2Cp → Ir(C2H4)Cp + C2H4", "log10 of a ceiling on the calculated channels' forward rate per second at 200, 300 and 400 °C": {"ωB97M-V": [-3.6, 0.2, 2.9], "PBE0-D3(BJ)": [-4.6, -0.6, 2.2], "r²SCAN-D4": [-4.5, -0.5, 2.4], "ωB97M(2)": [-5.3, -1.1, 1.8], "CCSD(T)": [-4.0, -0.1, 2.7]}}, "NH3": {"fastest_at_400_°C": "NH3 → NH2 + H", "log10 of a ceiling on the calculated channels' forward rate per second at 200, 300 and 400 °C": {"ωB97M-V": [-38.2, -29.6, -23.6], "PBE0-D3(BJ)": [-36.8, -28.6, -22.7], "r²SCAN-D4": [-36.3, -28.1, -22.3], "ωB97M(2)": [-38.4, -29.8, -23.8], "CCSD(T)": [-37.9, -29.4, -23.5]}}, "H2": {"fastest_at_400_°C": "H2 → 2 H", "log10 of a ceiling on the calculated channels' forward rate per second at 200, 300 and 400 °C": {"ωB97M-V": [-39.8, -31.6, -25.8], "PBE0-D3(BJ)": [-38.0, -30.1, -24.5], "r²SCAN-D4": [-39.4, -31.3, -25.6], "ωB97M(2)": [-39.8, -31.6, -25.8], "CCSD(T)": [-40.2, -31.9, -26.1]}}}}, "simulated_growth": {"about": "Simulated every 25 °C. Growth is the metal's atoms a nm² in the last cycle, and counts from 0.15. It's unlimited, as in chemical vapour deposition, if it's over 30 or if a dose of the precursor by itself still deposits over a quarter as much after 200 to 1,900 s of it, on the shared steps, which lack any traps or routes that this cycle's add. That deposit may then still be changing, by tenfold or more. What one reactant deposits otherwise is named at about that share, and etching is a net loss of the metal. Such rates assume an endless supply of gas. Self-limited growth needn't be saturated, since the cycle may clear the residues that stop a reactant by itself. A window is where growth is self-limited, the metal's share of the deposit is within 9 at.% of the film's, the precursor doesn't go on depositing with its residues, and no foreign solid is named. One is named only if it's favoured at the end of every dose (in unlimited growth, of the precursor's), among the elements and the incomplete set of compounds, nearly all binary, that were calculated. The face also has to hold over one atom a nm² of each of its foreign elements, even if only in whole ligands, so a solid may be favoured within a window too. Of several, the one that gains most for each of its atoms is named, though another may be more stable. Where the cycles swing, and no solid passes that test in all of them, one that passes it in over half of them is named. All four functionals put every checked deposition from a halide, a carbonyl or RuO4 too far uphill, by about half of its enthalpy's mean size, so a lack of growth, or etching, may be false even where they agree.", "doubt": "The precursor's carbon has no sink in the model's main runs, so any that stays shuts the face, and limits the growth by assumption. A lack of deposition by the precursor alone, or a window's upper end, is therefore no sign that it's stable. In the other limit, if its carbon can also become graphite with no barrier, which may be too easy, the precursor alone first goes on depositing at 400 °C in rev-vdW-DF2. Only bare C atoms and chains become graphite, so any other fragments can jam the face, and delay that by over 100 K. At 200 °C in r²SCAN+rVV10 the cycles don't settle, but swing, and their mean is given. Such swings need the model's uniform layer, and may not be real. Whether rev-vdW-DF2 has a window rests on which adsorbates are assumed to crowd each other.", "rev-vdW-DF2": {"outcomes": {"50 to 100 °C": "no growth of Ir", "125 to 300 °C": "no growth of Ir, with solid C favoured", "325 to 375 °C": "self-limited growth, with solid C favoured", "400 to 650 °C": "self-limited growth"}, "°C": [100, 150, 200, 250, 300, 350, 400], "Ir in a cycle": [0, 0.0065, 0.0093, 0.043, 0.14, 0.59, 1.9], "Ir from the precursor alone, with no sink for its carbon": [0, 0.0092, 0.013, 0, 0, 0, 0], "Ir from the precursor alone, if its residues can form solids, and its carbon graphite, with no barrier": [0, 0.0069, 0.0083, 0, 0, 0, 3.0], "still_changing_in_the_last_cycle": "125 to 150 °C", "C left in broken ligands by its first dose": [9.1, 8.0, 11, 13, 15, 16, 16], "at_300_°C_where_the_cycles_give_no_growth": {"left_on_each_nm2": {"CCHCHC*": 4.0, "C*": 0.28}, "most_limiting_step": "CH3* + H* → CH4*, in the dose and purge of H2. Its barrier on the bare face is 0.71 eV. Made ten times faster both ways, it raises the growth a few cycles later from 0.14 to 1.2, the most of 31 tried that pile up no residue. Over the last 20 of 200 more cycles the mean growth is 1.2 with that haste, and 0.14 without."}}, "r²SCAN+rVV10": {"outcomes": {"50 to 200 °C": "no growth of Ir", "225 to 650 °C": "self-limited growth"}, "°C": [100, 150, 200, 250, 300, 350, 400], "Ir in a cycle": [0, 0.024, 0.064, 0.54, 1.4, 1.7, 1.8], "Ir from the precursor alone, with no sink for its carbon": [0, 0, 0.0091, 0, 0, 0, 0], "Ir from the precursor alone, if its residues can form solids, and its carbon graphite, with no barrier": [0, 0.0053, 0.0053, 0, 0, 0, 0.017], "earlier_cycles_that_did_grow_where_the_last_doesn't,_if_ten_or_more": {"150 °C": 10}, "where_the_layer_swings_from_cycle_to_cycle_so_that_the_last_ones'_mean_is_given": "200 °C", "C left in broken ligands by its first dose": [9.2, 9.1, 9.8, 14, 16, 16, 16], "at_200_°C_where_the_cycles_give_no_growth": {"left_on_each_nm2": {"CHCHC*": 2.2, "CCHCHC*": 2.2, "CCHCHCHC*": 0.13, "H*": 0.064}}}, "optB88-vdW": {"outcomes": {"50 to 100 °C": "no growth of Ir", "125 to 275 °C": "no growth of Ir, with solid C favoured", "300 to 375 °C": "self-limited growth, with solid C favoured", "400 to 650 °C": "self-limited growth"}, "°C": [100, 150, 200, 250, 300, 350, 400], "Ir in a cycle": [0, 0.013, 0.013, 0.095, 0.19, 0.93, 2.0], "Ir from the precursor alone, with no sink for its carbon": [0, 0.0074, 0.0082, 0, 0, 0, 0], "Ir from the precursor alone, if its residues can form solids, and its carbon graphite, with no barrier": [0, 0.014, 0.0059, 0, 0, 0, 2.9], "still_changing_in_the_last_cycle": "150 °C", "C left in broken ligands by its first dose": [8.9, 5.6, 7.0, 14, 15, 15, 16], "at_275_°C_where_the_cycles_give_no_growth": {"left_on_each_nm2": {"CCHCHC*": 4.0, "CCHCHCHC*": 0.11}, "most_limiting_step": "CH3* + H* → CH4*, in the dose and purge of H2. Its barrier on the bare face is 0.77 eV. Made ten times faster both ways, it raises the growth a few cycles later from 0.083 to 0.56, the most of 34 tried that pile up no residue. Over the last 20 of 200 more cycles the mean growth is 0.56 with that haste, and 0.083 without."}}, "RPBE": {"outcomes": {"50 to 650 °C": "no growth of Ir"}, "°C": [100, 150, 200, 250, 300, 350, 400], "Ir in a cycle": [0, 0, 0, 0, 0, 0, 0], "Ir from the precursor alone, with no sink for its carbon": [0, 0, 0, 0, 0, 0, 0], "Ir from the precursor alone, if its residues can form solids, and its carbon graphite, with no barrier": [0, 0, 0, 0, 0, 0, 0], "C left in broken ligands by its first dose": [0, 0, 0, 0, 0, 0, 0], "at_400_°C_where_the_cycles_give_no_growth": {"left_on_each_nm2": {}, "most_limiting_step": "Ir(C2H4)2(Cp)* → Ir(cyclo[CCHCHCHCH])(C2H4)2* + H*, in the dose and purge of Ir(C2H4)2Cp. Its barrier on the bare face is 0.30 eV. Made ten times faster both ways, it raises the growth a few cycles later from 1.5e-05 to 0.00014, the most of 31 tried that pile up no residue. Over the last 20 of 200 more cycles the mean growth is 0.00014 with that haste, and 1.5e-05 without."}}, "rev-vdW-DF2, if every adsorbate crowds every other": {"50 °C": "no growth of Ir", "75 to 325 °C": "no growth of Ir, with solid C favoured", "350 to 475 °C": "self-limited growth, with solid C favoured", "500 to 650 °C": "self-limited growth"}}, "one_simulated_cycle": {"about": "Cycle 3 of rev-vdW-DF2's simulation at 400 °C, on each nm². Only the largest amounts are given.", "doses": [{"dose": "Ir(C2H4)2Cp", "gases_given_off_less_taken_up": {"H2(g)": 7.0, "Ir(C2H4)2Cp(g)": -1.9, "C2H4(g)": 0.46}, "left_after_its_purge": {"CCHCHC*": 2.9, "CCHCHCHC*": 0.77, "C*": 0.15}}, {"dose": "NH3", "gases_given_off_less_taken_up": {"H2(g)": 52, "NH3(g)": -37, "HCN(g)": 16, "N2(g)": 8.5}, "left_after_its_purge": {"N*": 4.4}}, {"dose": "H2", "gases_given_off_less_taken_up": {"H2(g)": -6.6, "NH3(g)": 4.4}, "left_after_its_purge": {}}]}, "simulated_window_up_to_400_°C": {"rev-vdW-DF2": "400 °C", "r²SCAN+rVV10": "225 to 400 °C", "optB88-vdW": "400 °C", "RPBE": "none", "agreement": "The functionals disagree on whether there is one.", "rev-vdW-DF2, if every adsorbate crowds every other": "none", "what the precursor's own deposition leaves of each window if its carbon can also become graphite with no barrier": {"rev-vdW-DF2": "none", "r²SCAN+rVV10": "225 to 400 °C", "optB88-vdW": "none"}, "caveat": "Within rev-vdW-DF2's window, a long dose of the precursor by itself favours solid C. It might go on decomposing on that solid, which the model can't show, so a real window may end far lower.", "solids_within_a_cycle": "At 400 °C rev-vdW-DF2 favours solid C after Ir(C2H4)2Cp, by 0.80 eV an atom. The model keeps such atoms on top, for another dose to remove, so a real film may be less pure, or that solid.", "self-limited growth, without the window's other conditions": {"rev-vdW-DF2": "325 to 400 °C", "r²SCAN+rVV10": "225 to 400 °C", "optB88-vdW": "300 to 400 °C", "RPBE": "none"}}}